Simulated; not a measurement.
{"material": "amorphous Si₀.₉Ba₀.₁O₁.₉ on 4H-SiC", "family": "amorphous insulators on GaN and silicon carbide", "design": {"channel": "4H-SiC", "host": "Si", "guest": "Ba", "share": 0.1, "nitrogen": 0}, "what": "one periodic stack of amorphous Si₀.₉Ba₀.₁O₁.₉ and 4H-SiC(0001), with two interfaces", "formula": "Ba4C120H24O82Si153", "method": "Quenched from the melt with the learned potential PET-MAD, and partly relaxed in r²SCAN with the channel's inner planes held. The barriers use this stack's line-up, HSE06 edges for the channel, and dielectric-dependent PBE0 edges for the vibrating glass. The channel is two mirrored halves, whose backs are capped with hydrogen and face each other across a gap.", "check_against_measurements": {"summary": "Barriers for holes were compared with 18 photoemission values from three groups, mostly of simple oxides on GaN. A change of insulator within one group's values was 0.63 eV off, against 1.03 eV for predicting no change, but among the metal oxides alone it was hardly better than predicting no change. Barriers for electrons failed the same check (1.6 eV off, no better than no change), and oxynitrides, the interface's own dipole and the other properties are unchecked.", "properties": {"barrier for holes": {"bar": "missed, with an error in a change of 0.63 eV, where 0.5 was allowed and predicting no change gives 1.03", "least_change_taken_as_resolved": "0.65 eV"}}, "failed": {"barrier for electrons": "an error in a change of 1.63 eV, against a bar of 0.50 and 1.60 for predicting no change"}}, "known_limit": "Against 12 measured cases on GaN and SiC, ten of this method's conduction edges were within about 0.8 eV, as often high as low. MgO's was about 3 eV too low, and that of an oxide of Al and Ti 1.5 eV too high. So a change in the barrier for electrons between insulators was no better than predicting none.", "caveats": ["By our own rule, a cell is partly crystallised if its cations' strongest Bragg peak is over half a perfect crystal's. Glassy ones have 0.15 to 0.4 of it, and some lie between.", "The hybrid's gaps of these glasses can miss those of real films by about 2 eV either way. Silica's is 9.9 eV against a measured 8.9 (Afanas'ev and Stesmans, 2000), and MgO's barriers on GaN are 2.3 eV for holes and 0.1 for electrons, against a measured 1.2 and 2.8 (Supardan and colleagues, 2019)."], "against_photoemission": "This very pair wasn't compared. In the check's SiO₂ on 4H-SiC, the insulator's conduction edge over the channel's valence edge is 0.13 eV above one group's measured value, and the barrier for holes is 0.88 eV above one group's measured value. This design may miss by another amount.", "quench_ps": 13.8, "partly_crystallised": false, "strongest_bragg_peak_of_the_cations": 0.193, "barriers_ev": {"electrons": 1.719, "holes": 3.422}, "r2scan_gap_at_one_k_point_ev": 2.307, "largest_force_left_ev_angstrom": 0.108, "structure_from_learned_potential": {"lattice_angstrom": [[9.228, 5.328, 0.0], [-9.228, 5.328, 0.0], [0.0, 0.0, 46.524]], "sites_fractional": [["Si", 0.0122, 0.5002, 0.5911], ["Si", 0.166, 0.8349, 0.5881], ["Si", 0.0037, 0.0043, 0.5884], ["Si", 0.1653, 0.3257, 0.587], ["Si", 0.3399, 0.6711, 0.5878], ["Si", 0.3315, 0.1586, 0.589], ["Si", 0.4957, 0.5001, 0.5895], ["Si", 0.6681, 0.8442, 0.5894], ["Si", 0.4879, 0.9961, 0.5901], ["Si", 0.6633, 0.3374, 0.5889], ["Si", 0.8359, 0.6619, 0.5912], ["Si", 0.8337, 0.1674, 0.5865], ["C", 0.1696, 0.6678, 0.576], ["C", 0.3306, 0.9967, 0.5733], ["C", 0.1693, 0.1642, 0.5739], ["C", 0.3306, 0.4987, 0.5752], ["C", 0.5024, 0.8383, 0.5748], ["C", 0.4965, 0.3339, 0.5756], ["C", 0.6684, 0.67, 0.5783], ["C", 0.8349, 0.0018, 0.5745], ["C", 0.6622, 0.1659, 0.5775], ["C", 0.8391, 0.4986, 0.5767], ["C", 0.9962, 0.8315, 0.5766], ["C", 0.0007, 0.3329, 0.5749], ["Si", 0.1669, 0.6667, 0.5352], ["Si", 0.3329, 0.9993, 0.5342], ["Si", 0.1675, 0.166, 0.5343], ["Si", 0.3329, 0.4995, 0.5347], ["Si", 0.5004, 0.8346, 0.5347], ["Si", 0.4988, 0.3334, 0.5351], ["Si", 0.6674, 0.6676, 0.536], ["Si", 0.8335, 0.9998, 0.5344], ["Si", 0.6651, 0.1662, 0.5354], ["Si", 0.835, 0.5, 0.5356], ["Si", 0.9989, 0.8328, 0.5354], ["Si", 1.0, 0.3338, 0.5345], ["C", 0.1667, 0.5, 0.5215], ["C", 0.3333, 0.8333, 0.5215], ["C", 0.1667, 1.0, 0.5215], ["C", 0.3333, 0.3333, 0.5215], ["C", 0.5, 0.6667, 0.5215], ["C", 0.5, 0.1667, 0.5215], ["C", 0.6667, 0.5, 0.5215], ["C", 0.8333, 0.8333, 0.5215], ["C", 0.6667, 1.0, 0.5215], ["C", 0.8333, 0.3333, 0.5215], ["C", 0.0, 0.6667, 0.5215], ["C", 0.0, 0.1667, 0.5215], ["Si", 0.1667, 0.5, 0.4808], ["Si", 0.3333, 0.8333, 0.4808], ["Si", 0.1667, 1.0, 0.4808], ["Si", 0.3333, 0.3333, 0.4808], ["Si", 0.5, 0.6667, 0.4808], ["Si", 0.5, 0.1667, 0.4808], ["Si", 0.6667, 0.5, 0.4808], ["Si", 0.8333, 0.8333, 0.4808], ["Si", 0.6667, 1.0, 0.4808], ["Si", 0.8333, 0.3333, 0.4808], ["Si", 0.0, 0.6667, 0.4808], ["Si", 0.0, 0.1667, 0.4808], ["C", 0.1667, 0.6667, 0.4672], ["C", 0.3333, 0.0, 0.4672], ["C", 0.1667, 0.1667, 0.4672], ["C", 0.3333, 0.5, 0.4672], ["C", 0.5, 0.8333, 0.4672], ["C", 0.5, 0.3333, 0.4672], ["C", 0.6667, 0.6667, 0.4672], ["C", 0.8333, 0.0, 0.4672], ["C", 0.6667, 0.1667, 0.4672], ["C", 0.8333, 0.5, 0.4672], ["C", 0.0, 0.8333, 0.4672], ["C", 0.0, 0.3333, 0.4672], ["Si", 0.1667, 0.6667, 0.4267], ["Si", 0.3333, 0.0, 0.4267], ["Si", 0.1667, 0.1667, 0.4267], ["Si", 0.3333, 0.5, 0.4267], ["Si", 0.5, 0.8333, 0.4267], ["Si", 0.5, 0.3333, 0.4267], ["Si", 0.6667, 0.6667, 0.4267], ["Si", 0.8333, 0.0, 0.4267], ["Si", 0.6667, 0.1667, 0.4267], ["Si", 0.8333, 0.5, 0.4267], ["Si", 0.0, 0.8333, 0.4267], ["Si", 0.0, 0.3333, 0.4267], ["C", 1.0, 0.5, 0.4133], ["C", 0.1667, 0.8333, 0.4133], ["C", 0.0, 0.0, 0.4133], ["C", 0.1667, 0.3333, 0.4133], ["C", 0.3333, 0.6667, 0.4133], ["C", 0.3333, 0.1667, 0.4133], ["C", 0.5, 0.5, 0.4133], ["C", 0.6667, 0.8333, 0.4133], ["C", 0.5, 1.0, 0.4133], ["C", 0.6667, 0.3333, 0.4133], ["C", 0.8333, 0.6667, 0.4133], ["C", 0.8333, 0.1667, 0.4133], ["Si", 1.0, 0.5, 0.3726], ["Si", 0.1667, 0.8333, 0.3726], ["Si", 0.0, 0.0, 0.3726], ["Si", 0.1667, 0.3333, 0.3726], ["Si", 0.3333, 0.6667, 0.3726], ["Si", 0.3333, 0.1667, 0.3726], ["Si", 0.5, 0.5, 0.3726], ["Si", 0.6667, 0.8333, 0.3726], ["Si", 0.5, 1.0, 0.3726], ["Si", 0.6667, 0.3333, 0.3726], ["Si", 0.8333, 0.6667, 0.3726], ["Si", 0.8333, 0.1667, 0.3726], ["C", 0.1667, 0.6667, 0.359], ["C", 0.3333, 0.0, 0.359], ["C", 0.1667, 0.1667, 0.359], ["C", 0.3333, 0.5, 0.359], ["C", 0.5, 0.8333, 0.359], ["C", 0.5, 0.3333, 0.359], ["C", 0.6667, 0.6667, 0.359], ["C", 0.8333, 0.0, 0.359], ["C", 0.6667, 0.1667, 0.359], ["C", 0.8333, 0.5, 0.359], ["C", 0.0, 0.8333, 0.359], ["C", 0.0, 0.3333, 0.359], ["H", 0.1667, 0.6667, 0.336], ["H", 0.3333, 0.0, 0.336], ["H", 0.1667, 0.1667, 0.336], ["H", 0.3333, 0.5, 0.336], ["H", 0.5, 0.8333, 0.336], ["H", 0.5, 0.3333, 0.336], ["H", 0.6667, 0.6667, 0.336], ["H", 0.8333, 0.0, 0.336], ["H", 0.6667, 0.1667, 0.336], ["H", 0.8333, 0.5, 0.336], ["H", 0.0, 0.8333, 0.336], ["H", 0.0, 0.3333, 0.336], ["Si", 0.0046, 0.5019, 0.0004], ["Si", 0.1661, 0.8374, 0.9982], ["Si", 0.9951, 0.007, 0.9973], ["Si", 0.1738, 0.3395, 0.9995], ["Si", 0.3397, 0.6711, 0.9988], ["Si", 0.3327, 0.1681, 0.0007], ["Si", 0.5045, 0.5094, 0.999], ["Si", 0.6689, 0.8373, 0.0008], ["Si", 0.5004, 0.0007, 0.0021], ["Si", 0.6628, 0.3332, 0.0017], ["Si", 0.8408, 0.6707, 0.9973], ["Si", 0.8351, 0.1753, 0.0002], ["C", 0.1704, 0.6718, 0.0119], ["C", 0.3316, 0.0005, 0.0139], ["C", 0.1654, 0.1678, 0.0123], ["C", 0.337, 0.505, 0.0136], ["C", 0.5015, 0.8356, 0.0143], ["C", 0.498, 0.3385, 0.0137], ["C", 0.6742, 0.6708, 0.0129], ["C", 0.8333, 0.0064, 0.013], ["C", 0.6675, 0.1691, 0.0148], ["C", 0.8349, 0.5018, 0.0124], ["C", 0.0008, 0.84, 0.0117], ["C", 0.0049, 0.3367, 0.0139], ["Si", 0.1678, 0.6679, 0.0534], ["Si", 0.3322, 0.9994, 0.0542], ["Si", 0.166, 0.1664, 0.0536], ["Si", 0.334, 0.5009, 0.0539], ["Si", 0.4999, 0.8333, 0.0544], ["Si", 0.4993, 0.3347, 0.0542], ["Si", 0.6685, 0.667, 0.0536], ["Si", 0.8335, 0.0011, 0.0538], ["Si", 0.6671, 0.1669, 0.0547], ["Si", 0.8335, 0.5007, 0.0537], ["Si", 0.9999, 0.8349, 0.0531], ["Si", 0.0011, 0.3339, 0.0542], ["C", 0.1667, 0.5, 0.0675], ["C", 0.3333, 0.8333, 0.0675], ["C", 0.1667, 1.0, 0.0675], ["C", 0.3333, 0.3333, 0.0675], ["C", 0.5, 0.6667, 0.0675], ["C", 0.5, 0.1667, 0.0675], ["C", 0.6667, 0.5, 0.0675], ["C", 0.8333, 0.8333, 0.0675], ["C", 0.6667, 1.0, 0.0675], ["C", 0.8333, 0.3333, 0.0675], ["C", 0.0, 0.6667, 0.0675], ["C", 0.0, 0.1667, 0.0675], ["Si", 0.1667, 0.5, 0.1082], ["Si", 0.3333, 0.8333, 0.1082], ["Si", 0.1667, 1.0, 0.1082], ["Si", 0.3333, 0.3333, 0.1082], ["Si", 0.5, 0.6667, 0.1082], ["Si", 0.5, 0.1667, 0.1082], ["Si", 0.6667, 0.5, 0.1082], ["Si", 0.8333, 0.8333, 0.1082], ["Si", 0.6667, 1.0, 0.1082], ["Si", 0.8333, 0.3333, 0.1082], ["Si", 0.0, 0.6667, 0.1082], ["Si", 0.0, 0.1667, 0.1082], ["C", 0.1667, 0.6667, 0.1218], ["C", 0.3333, 0.0, 0.1218], ["C", 0.1667, 0.1667, 0.1218], ["C", 0.3333, 0.5, 0.1218], ["C", 0.5, 0.8333, 0.1218], ["C", 0.5, 0.3333, 0.1218], ["C", 0.6667, 0.6667, 0.1218], ["C", 0.8333, 0.0, 0.1218], ["C", 0.6667, 0.1667, 0.1218], ["C", 0.8333, 0.5, 0.1218], ["C", 0.0, 0.8333, 0.1218], ["C", 0.0, 0.3333, 0.1218], ["Si", 0.1667, 0.6667, 0.1624], ["Si", 0.3333, 0.0, 0.1624], ["Si", 0.1667, 0.1667, 0.1624], ["Si", 0.3333, 0.5, 0.1624], ["Si", 0.5, 0.8333, 0.1624], ["Si", 0.5, 0.3333, 0.1624], ["Si", 0.6667, 0.6667, 0.1624], ["Si", 0.8333, 0.0, 0.1624], ["Si", 0.6667, 0.1667, 0.1624], ["Si", 0.8333, 0.5, 0.1624], ["Si", 0.0, 0.8333, 0.1624], ["Si", 0.0, 0.3333, 0.1624], ["C", 1.0, 0.5, 0.1758], ["C", 0.1667, 0.8333, 0.1758], ["C", 0.0, 0.0, 0.1758], ["C", 0.1667, 0.3333, 0.1758], ["C", 0.3333, 0.6667, 0.1758], ["C", 0.3333, 0.1667, 0.1758], ["C", 0.5, 0.5, 0.1758], ["C", 0.6667, 0.8333, 0.1758], ["C", 0.5, 1.0, 0.1758], ["C", 0.6667, 0.3333, 0.1758], ["C", 0.8333, 0.6667, 0.1758], ["C", 0.8333, 0.1667, 0.1758], ["Si", 1.0, 0.5, 0.2165], ["Si", 0.1667, 0.8333, 0.2165], ["Si", 0.0, 0.0, 0.2165], ["Si", 0.1667, 0.3333, 0.2165], ["Si", 0.3333, 0.6667, 0.2165], ["Si", 0.3333, 0.1667, 0.2165], ["Si", 0.5, 0.5, 0.2165], ["Si", 0.6667, 0.8333, 0.2165], ["Si", 0.5, 1.0, 0.2165], ["Si", 0.6667, 0.3333, 0.2165], ["Si", 0.8333, 0.6667, 0.2165], ["Si", 0.8333, 0.1667, 0.2165], ["C", 0.1667, 0.6667, 0.23], ["C", 0.3333, 0.0, 0.23], ["C", 0.1667, 0.1667, 0.23], ["C", 0.3333, 0.5, 0.23], ["C", 0.5, 0.8333, 0.23], ["C", 0.5, 0.3333, 0.23], ["C", 0.6667, 0.6667, 0.23], ["C", 0.8333, 0.0, 0.23], ["C", 0.6667, 0.1667, 0.23], ["C", 0.8333, 0.5, 0.23], ["C", 0.0, 0.8333, 0.23], ["C", 0.0, 0.3333, 0.23], ["H", 0.1667, 0.6667, 0.253], ["H", 0.3333, 0.0, 0.253], ["H", 0.1667, 0.1667, 0.253], ["H", 0.3333, 0.5, 0.253], ["H", 0.5, 0.8333, 0.253], ["H", 0.5, 0.3333, 0.253], ["H", 0.6667, 0.6667, 0.253], ["H", 0.8333, 0.0, 0.253], ["H", 0.6667, 0.1667, 0.253], ["H", 0.8333, 0.5, 0.253], ["H", 0.0, 0.8333, 0.253], ["H", 0.0, 0.3333, 0.253], ["O", 0.2514, 0.82, 0.8743], ["Si", 0.3023, 0.9637, 0.642], ["Si", 0.803, 0.8172, 0.7397], ["Si", 0.9382, 0.3959, 0.8477], ["Si", 0.6165, 0.625, 0.6901], ["O", 0.8019, 0.3929, 0.6647], ["O", 0.5678, 0.3083, 0.7449], ["O", 0.031, 0.3332, 0.9228], ["O", 0.7618, 0.3089, 0.8418], ["O", 0.3157, 0.76, 0.7213], ["O", 0.1438, 0.2983, 0.6214], ["Si", 0.732, 0.3519, 0.7383], ["O", 0.1512, 0.8325, 0.9626], ["O", 0.5636, 0.4743, 0.7861], ["Si", 0.3718, 0.132, 0.6937], ["Ba", 0.9195, 0.8758, 0.8245], ["Si", 0.9037, 0.4789, 0.7898], ["O", 0.6695, 0.5361, 0.6704], ["O", 0.4265, 0.7363, 0.7852], ["Si", 0.4013, 0.0292, 0.7962], ["O", 0.8286, 0.5136, 0.726], ["O", 0.6562, 0.8275, 0.9662], ["O", 0.5455, 0.6928, 0.6682], ["O", 0.7192, 0.15, 0.8931], ["O", 0.6655, 0.0907, 0.6661], ["Si", 0.581, 0.8369, 0.7719], ["O", 0.7528, 0.7522, 0.7071], ["O", 0.3695, 0.6784, 0.9642], ["O", 0.8121, 0.3714, 0.9266], ["O", 0.1008, 0.5659, 0.6826], ["O", 0.1482, 0.1686, 0.9213], ["Si", 0.3702, 0.9367, 0.8527], ["O", 0.8787, 0.0392, 0.664], ["Si", 0.3358, 0.3775, 0.721], ["O", 0.7631, 0.0284, 0.8486], ["O", 0.2054, 0.4078, 0.7213], ["O", 0.6308, 0.3046, 0.9674], ["O", 0.6898, 0.9262, 0.7993], ["O", 0.8473, 0.1596, 0.6227], ["O", 0.9914, 0.7772, 0.8619], ["Si", 0.9944, 0.0268, 0.927], ["O", 0.5163, 0.1606, 0.9215], ["Si", 0.0047, 0.1687, 0.6401], ["Si", 0.1838, 0.3324, 0.9296], ["Si", 0.5186, 0.6879, 0.9497], ["O", 0.53, 0.2345, 0.6792], ["O", 0.8139, 0.5417, 0.8061], ["O", 0.8428, 0.2036, 0.9652], ["O", 0.4917, 0.5122, 0.7117], ["Si", 0.1116, 0.4698, 0.6566], ["O", 0.87, 0.674, 0.9619], ["O", 0.5136, 0.5402, 0.9642], ["O", 0.1653, 0.8429, 0.6227], ["Si", 0.9645, 0.6605, 0.739], ["O", 0.337, 0.9312, 0.7677], ["O", 0.4841, 0.5133, 0.6245], ["O", 0.6484, 0.3584, 0.6232], ["Si", 0.4241, 0.6009, 0.6439], ["O", 0.2599, 0.0353, 0.6696], ["O", 0.9933, 0.4366, 0.8128], ["O", 0.3426, 0.3395, 0.7556], ["O", 0.6495, 0.3588, 0.8853], ["Si", 0.683, 0.2405, 0.6794], ["O", 0.042, 0.6781, 0.9137], ["Ba", 0.2313, 0.5191, 0.7714], ["Si", 0.6057, 0.2801, 0.8547], ["O", 0.1875, 0.3446, 0.9649], ["O", 0.9678, 0.2748, 0.8626], ["O", 0.0187, 0.2965, 0.664], ["O", 0.4044, 0.0383, 0.7172], ["O", 0.5659, 0.0709, 0.8069], ["O", 0.5675, 0.9415, 0.7466], ["O", 0.0071, 0.0307, 0.6228], ["Si", 0.0701, 0.7091, 0.879], ["O", 0.3733, 0.6857, 0.6221], ["O", 0.3058, 0.2295, 0.7054], ["O", 0.6711, 0.6604, 0.8305], ["O", 0.2905, 0.831, 0.6675], ["O", 0.347, 0.1595, 0.9655], ["O", 0.0223, 0.5463, 0.8647], ["Si", 0.8414, 0.1244, 0.8785], ["O", 0.0786, 0.749, 0.714], ["O", 0.0215, 0.6019, 0.7671], ["O", 0.3119, 0.4452, 0.9112], ["O", 0.4552, 0.983, 0.6248], ["Si", 0.4911, 0.1564, 0.9552], ["O", 0.8387, 0.6324, 0.6264], ["Si", 0.6762, 0.2604, 0.9083], ["O", 0.0086, 0.4933, 0.9654], ["Si", 0.6538, 0.5204, 0.816], ["O", 0.6512, 0.7489, 0.7575], ["O", 0.7331, 0.2455, 0.7133], ["O", 0.4843, 0.8772, 0.8457], ["Si", 0.4081, 0.9173, 0.7376], ["O", 0.8096, 0.3412, 0.768], ["Si", 0.47, 0.3225, 0.7701], ["Si", 0.7395, 0.0206, 0.6463], ["O", 0.495, 0.0149, 0.9671], ["O", 0.5497, 0.7214, 0.917], ["O", 0.2757, 0.4982, 0.6601], ["Si", 0.927, 0.3502, 0.9454], ["O", 0.8917, 0.0401, 0.9006], ["O", 0.9913, 0.8773, 0.9214], ["O", 0.5585, 0.3743, 0.8353], ["O", 0.897, 0.9847, 0.7436], ["Ba", 0.4543, 0.6025, 0.8739], ["Si", 0.0121, 0.7605, 0.9404], ["Si", 0.2008, 0.732, 0.6941], ["O", 0.0488, 0.4992, 0.6259], ["Ba", 0.9524, 0.1888, 0.7158], ["O", 0.4758, 0.1121, 0.8593], ["Si", 0.7428, 0.4868, 0.6463], ["Si", 0.6279, 0.9793, 0.8258], ["O", 0.4059, 0.1813, 0.7902], ["O", 0.2911, 0.9408, 0.8225], ["O", 0.9724, 0.0202, 0.9625], ["O", 0.8985, 0.7498, 0.754], ["O", 0.3264, 0.1244, 0.6225], ["O", 0.6665, 0.8843, 0.6245]]}, "structure_after_r2scan": {"lattice_angstrom": [[9.228, 5.328, 0.0], [-9.228, 5.328, 0.0], [0.0, 0.0, 46.524]], "sites_fractional": [["Si", 0.0106, 0.4974, 0.5911], ["Si", 0.1649, 0.8319, 0.5883], ["Si", 0.0032, 0.002, 0.5882], ["Si", 0.1647, 0.3241, 0.5869], ["Si", 0.3391, 0.6684, 0.588], ["Si", 0.3308, 0.156, 0.5892], ["Si", 0.4947, 0.4973, 0.5896], ["Si", 0.6668, 0.8403, 0.5892], ["Si", 0.4879, 0.9935, 0.5899], ["Si", 0.6625, 0.3346, 0.5892], ["Si", 0.8345, 0.659, 0.5914], ["Si", 0.8325, 0.1648, 0.5862], ["C", 0.1688, 0.6655, 0.5763], ["C", 0.3299, 0.9944, 0.5735], ["C", 0.1693, 0.1628, 0.574], ["C", 0.3301, 0.4967, 0.5752], ["C", 0.5014, 0.8356, 0.5748], ["C", 0.4961, 0.3316, 0.576], ["C", 0.6674, 0.6672, 0.5785], ["C", 0.834, 0.9992, 0.5745], ["C", 0.6618, 0.164, 0.5776], ["C", 0.8379, 0.4962, 0.5769], ["C", 0.9954, 0.8292, 0.5768], ["C", 0.9997, 0.3308, 0.5749], ["Si", 0.1669, 0.6663, 0.5352], ["Si", 0.3327, 0.9988, 0.5343], ["Si", 0.1677, 0.1658, 0.5344], ["Si", 0.3327, 0.499, 0.5348], ["Si", 0.5001, 0.8342, 0.5347], ["Si", 0.4985, 0.3328, 0.5353], ["Si", 0.6672, 0.6671, 0.536], ["Si", 0.8333, 0.9993, 0.5344], ["Si", 0.6649, 0.1658, 0.5354], ["Si", 0.8349, 0.4995, 0.5356], ["Si", 0.9987, 0.8324, 0.5354], ["Si", 0.9998, 0.3335, 0.5345], ["C", 0.1667, 0.5, 0.5215], ["C", 0.3333, 0.8333, 0.5215], ["C", 0.1667, 1.0, 0.5215], ["C", 0.3333, 0.3333, 0.5215], ["C", 0.5, 0.6667, 0.5215], ["C", 0.5, 0.1667, 0.5215], ["C", 0.6667, 0.5, 0.5215], ["C", 0.8333, 0.8333, 0.5215], ["C", 0.6667, 1.0, 0.5215], ["C", 0.8333, 0.3333, 0.5215], ["C", 0.0, 0.6667, 0.5215], ["C", 0.0, 0.1667, 0.5215], ["Si", 0.1667, 0.5, 0.4808], ["Si", 0.3333, 0.8333, 0.4808], ["Si", 0.1667, 1.0, 0.4808], ["Si", 0.3333, 0.3333, 0.4808], ["Si", 0.5, 0.6667, 0.4808], ["Si", 0.5, 0.1667, 0.4808], ["Si", 0.6667, 0.5, 0.4808], ["Si", 0.8333, 0.8333, 0.4808], ["Si", 0.6667, 1.0, 0.4808], ["Si", 0.8333, 0.3333, 0.4808], ["Si", 0.0, 0.6667, 0.4808], ["Si", 0.0, 0.1667, 0.4808], ["C", 0.1667, 0.6667, 0.4672], ["C", 0.3333, 0.0, 0.4672], ["C", 0.1667, 0.1667, 0.4672], ["C", 0.3333, 0.5, 0.4672], ["C", 0.5, 0.8333, 0.4672], ["C", 0.5, 0.3333, 0.4672], ["C", 0.6667, 0.6667, 0.4672], ["C", 0.8333, 0.0, 0.4672], ["C", 0.6667, 0.1667, 0.4672], ["C", 0.8333, 0.5, 0.4672], ["C", 0.0, 0.8333, 0.4672], ["C", 0.0, 0.3333, 0.4672], ["Si", 0.1667, 0.6667, 0.4267], ["Si", 0.3333, 0.0, 0.4267], ["Si", 0.1667, 0.1667, 0.4267], ["Si", 0.3333, 0.5, 0.4267], ["Si", 0.5, 0.8333, 0.4267], ["Si", 0.5, 0.3333, 0.4267], ["Si", 0.6667, 0.6667, 0.4267], ["Si", 0.8333, 0.0, 0.4267], ["Si", 0.6667, 0.1667, 0.4267], ["Si", 0.8333, 0.5, 0.4267], ["Si", 0.0, 0.8333, 0.4267], ["Si", 0.0, 0.3333, 0.4267], ["C", 1.0, 0.5, 0.4133], ["C", 0.1667, 0.8333, 0.4133], ["C", 0.0, 0.0, 0.4133], ["C", 0.1667, 0.3333, 0.4133], ["C", 0.3333, 0.6667, 0.4133], ["C", 0.3333, 0.1667, 0.4133], ["C", 0.5, 0.5, 0.4133], ["C", 0.6667, 0.8333, 0.4133], ["C", 0.5, 1.0, 0.4133], ["C", 0.6667, 0.3333, 0.4133], ["C", 0.8333, 0.6667, 0.4133], ["C", 0.8333, 0.1667, 0.4133], ["Si", 1.0, 0.5, 0.3726], ["Si", 0.1667, 0.8333, 0.3726], ["Si", 0.0, 0.0, 0.3726], ["Si", 0.1667, 0.3333, 0.3726], ["Si", 0.3333, 0.6667, 0.3726], ["Si", 0.3333, 0.1667, 0.3726], ["Si", 0.5, 0.5, 0.3726], ["Si", 0.6667, 0.8333, 0.3726], ["Si", 0.5, 1.0, 0.3726], ["Si", 0.6667, 0.3333, 0.3726], ["Si", 0.8333, 0.6667, 0.3726], ["Si", 0.8333, 0.1667, 0.3726], ["C", 0.1667, 0.6667, 0.359], ["C", 0.3333, 0.0, 0.359], ["C", 0.1667, 0.1667, 0.359], ["C", 0.3333, 0.5, 0.359], ["C", 0.5, 0.8333, 0.359], ["C", 0.5, 0.3333, 0.359], ["C", 0.6667, 0.6667, 0.359], ["C", 0.8333, 0.0, 0.359], ["C", 0.6667, 0.1667, 0.359], ["C", 0.8333, 0.5, 0.359], ["C", 0.0, 0.8333, 0.359], ["C", 0.0, 0.3333, 0.359], ["H", 0.1667, 0.6667, 0.336], ["H", 0.3333, 0.0, 0.336], ["H", 0.1667, 0.1667, 0.336], ["H", 0.3333, 0.5, 0.336], ["H", 0.5, 0.8333, 0.336], ["H", 0.5, 0.3333, 0.336], ["H", 0.6667, 0.6667, 0.336], ["H", 0.8333, 0.0, 0.336], ["H", 0.6667, 0.1667, 0.336], ["H", 0.8333, 0.5, 0.336], ["H", 0.0, 0.8333, 0.336], ["H", 0.0, 0.3333, 0.336], ["Si", 0.0029, 0.5001, 0.0007], ["Si", 0.1648, 0.8351, 0.9988], ["Si", 0.9945, 0.0046, 0.998], ["Si", 0.1724, 0.3377, 0.9998], ["Si", 0.3382, 0.6697, 0.9993], ["Si", 0.3318, 0.1667, 0.001], ["Si", 0.503, 0.5078, 0.9994], ["Si", 0.6676, 0.836, 0.0011], ["Si", 0.4996, 0.9997, 0.0023], ["Si", 0.6618, 0.332, 0.0019], ["Si", 0.8389, 0.6691, 0.998], ["Si", 0.8342, 0.1738, 0.0006], ["C", 0.169, 0.6698, 0.0121], ["C", 0.3305, 0.9989, 0.0141], ["C", 0.1647, 0.1666, 0.0124], ["C", 0.3354, 0.5033, 0.0137], ["C", 0.5006, 0.8348, 0.0145], ["C", 0.4974, 0.3376, 0.0138], ["C", 0.6729, 0.6696, 0.0132], ["C", 0.8324, 0.0049, 0.0131], ["C", 0.6669, 0.1681, 0.0149], ["C", 0.8337, 0.5004, 0.0125], ["C", 0.9999, 0.8383, 0.0121], ["C", 0.0042, 0.3355, 0.014], ["Si", 0.1676, 0.6674, 0.0535], ["Si", 0.3319, 0.999, 0.0543], ["Si", 0.166, 0.1661, 0.0536], ["Si", 0.3337, 0.5005, 0.0539], ["Si", 0.4998, 0.8332, 0.0544], ["Si", 0.4991, 0.3346, 0.0542], ["Si", 0.6683, 0.6668, 0.0537], ["Si", 0.8332, 0.0008, 0.0539], ["Si", 0.667, 0.1666, 0.0547], ["Si", 0.833, 0.5002, 0.0537], ["Si", 0.9997, 0.8346, 0.0533], ["Si", 0.001, 0.3336, 0.0542], ["C", 0.1667, 0.5, 0.0675], ["C", 0.3333, 0.8333, 0.0675], ["C", 0.1667, 1.0, 0.0675], ["C", 0.3333, 0.3333, 0.0675], ["C", 0.5, 0.6667, 0.0675], ["C", 0.5, 0.1667, 0.0675], ["C", 0.6667, 0.5, 0.0675], ["C", 0.8333, 0.8333, 0.0675], ["C", 0.6667, 1.0, 0.0675], ["C", 0.8333, 0.3333, 0.0675], ["C", 0.0, 0.6667, 0.0675], ["C", 0.0, 0.1667, 0.0675], ["Si", 0.1667, 0.5, 0.1082], ["Si", 0.3333, 0.8333, 0.1082], ["Si", 0.1667, 1.0, 0.1082], ["Si", 0.3333, 0.3333, 0.1082], ["Si", 0.5, 0.6667, 0.1082], ["Si", 0.5, 0.1667, 0.1082], ["Si", 0.6667, 0.5, 0.1082], ["Si", 0.8333, 0.8333, 0.1082], ["Si", 0.6667, 1.0, 0.1082], ["Si", 0.8333, 0.3333, 0.1082], ["Si", 0.0, 0.6667, 0.1082], ["Si", 0.0, 0.1667, 0.1082], ["C", 0.1667, 0.6667, 0.1218], ["C", 0.3333, 0.0, 0.1218], ["C", 0.1667, 0.1667, 0.1218], ["C", 0.3333, 0.5, 0.1218], ["C", 0.5, 0.8333, 0.1218], ["C", 0.5, 0.3333, 0.1218], ["C", 0.6667, 0.6667, 0.1218], ["C", 0.8333, 0.0, 0.1218], ["C", 0.6667, 0.1667, 0.1218], ["C", 0.8333, 0.5, 0.1218], ["C", 0.0, 0.8333, 0.1218], ["C", 0.0, 0.3333, 0.1218], ["Si", 0.1667, 0.6667, 0.1624], ["Si", 0.3333, 0.0, 0.1624], ["Si", 0.1667, 0.1667, 0.1624], ["Si", 0.3333, 0.5, 0.1624], ["Si", 0.5, 0.8333, 0.1624], ["Si", 0.5, 0.3333, 0.1624], ["Si", 0.6667, 0.6667, 0.1624], ["Si", 0.8333, 0.0, 0.1624], ["Si", 0.6667, 0.1667, 0.1624], ["Si", 0.8333, 0.5, 0.1624], ["Si", 0.0, 0.8333, 0.1624], ["Si", 0.0, 0.3333, 0.1624], ["C", 1.0, 0.5, 0.1758], ["C", 0.1667, 0.8333, 0.1758], ["C", 0.0, 0.0, 0.1758], ["C", 0.1667, 0.3333, 0.1758], ["C", 0.3333, 0.6667, 0.1758], ["C", 0.3333, 0.1667, 0.1758], ["C", 0.5, 0.5, 0.1758], ["C", 0.6667, 0.8333, 0.1758], ["C", 0.5, 1.0, 0.1758], ["C", 0.6667, 0.3333, 0.1758], ["C", 0.8333, 0.6667, 0.1758], ["C", 0.8333, 0.1667, 0.1758], ["Si", 1.0, 0.5, 0.2165], ["Si", 0.1667, 0.8333, 0.2165], ["Si", 0.0, 0.0, 0.2165], ["Si", 0.1667, 0.3333, 0.2165], ["Si", 0.3333, 0.6667, 0.2165], ["Si", 0.3333, 0.1667, 0.2165], ["Si", 0.5, 0.5, 0.2165], ["Si", 0.6667, 0.8333, 0.2165], ["Si", 0.5, 1.0, 0.2165], ["Si", 0.6667, 0.3333, 0.2165], ["Si", 0.8333, 0.6667, 0.2165], ["Si", 0.8333, 0.1667, 0.2165], ["C", 0.1667, 0.6667, 0.23], ["C", 0.3333, 0.0, 0.23], ["C", 0.1667, 0.1667, 0.23], ["C", 0.3333, 0.5, 0.23], ["C", 0.5, 0.8333, 0.23], ["C", 0.5, 0.3333, 0.23], ["C", 0.6667, 0.6667, 0.23], ["C", 0.8333, 0.0, 0.23], ["C", 0.6667, 0.1667, 0.23], ["C", 0.8333, 0.5, 0.23], ["C", 0.0, 0.8333, 0.23], ["C", 0.0, 0.3333, 0.23], ["H", 0.1667, 0.6667, 0.253], ["H", 0.3333, 0.0, 0.253], ["H", 0.1667, 0.1667, 0.253], ["H", 0.3333, 0.5, 0.253], ["H", 0.5, 0.8333, 0.253], ["H", 0.5, 0.3333, 0.253], ["H", 0.6667, 0.6667, 0.253], ["H", 0.8333, 0.0, 0.253], ["H", 0.6667, 0.1667, 0.253], ["H", 0.8333, 0.5, 0.253], ["H", 0.0, 0.8333, 0.253], ["H", 0.0, 0.3333, 0.253], ["O", 0.2409, 0.8059, 0.875], ["Si", 0.3036, 0.9596, 0.6416], ["Si", 0.7936, 0.7993, 0.7421], ["Si", 0.9325, 0.3803, 0.8485], ["Si", 0.6123, 0.6141, 0.6906], ["O", 0.8036, 0.3881, 0.6651], ["O", 0.5685, 0.2914, 0.7453], ["O", 0.03, 0.3314, 0.9231], ["O", 0.7568, 0.2906, 0.8421], ["O", 0.3126, 0.742, 0.7212], ["O", 0.1422, 0.2977, 0.6215], ["Si", 0.7344, 0.3394, 0.7389], ["O", 0.1487, 0.8273, 0.9632], ["O", 0.5635, 0.4558, 0.7865], ["Si", 0.3771, 0.1189, 0.6951], ["Ba", 0.9109, 0.8561, 0.8242], ["Si", 0.9025, 0.4674, 0.7908], ["O", 0.6741, 0.5313, 0.6715], ["O", 0.4155, 0.7068, 0.7872], ["Si", 0.3957, 0.011, 0.7965], ["O", 0.8278, 0.5023, 0.727], ["O", 0.6542, 0.8248, 0.9665], ["O", 0.5429, 0.6831, 0.6687], ["O", 0.7171, 0.1423, 0.8939], ["O", 0.6666, 0.0846, 0.6665], ["Si", 0.5702, 0.8083, 0.7741], ["O", 0.7419, 0.7414, 0.7091], ["O", 0.3675, 0.6766, 0.9646], ["O", 0.8098, 0.367, 0.9266], ["O", 0.0948, 0.5547, 0.6829], ["O", 0.1441, 0.164, 0.9216], ["Si", 0.3612, 0.9199, 0.8535], ["O", 0.8764, 0.0309, 0.6634], ["Si", 0.3321, 0.3598, 0.7215], ["O", 0.7524, 0.0111, 0.8502], ["O", 0.1969, 0.3829, 0.7217], ["O", 0.6288, 0.3026, 0.9675], ["O", 0.6771, 0.9005, 0.8014], ["O", 0.8456, 0.1555, 0.6228], ["O", 0.9797, 0.7566, 0.8621], ["Si", 0.993, 0.0204, 0.928], ["O", 0.5137, 0.1566, 0.9216], ["Si", 0.0038, 0.1652, 0.6396], ["Si", 0.1813, 0.3285, 0.9299], ["Si", 0.516, 0.6857, 0.9503], ["O", 0.536, 0.2297, 0.6819], ["O", 0.8131, 0.5292, 0.8074], ["O", 0.8421, 0.2017, 0.9655], ["O", 0.4851, 0.495, 0.7111], ["Si", 0.1085, 0.4623, 0.6564], ["O", 0.8672, 0.6721, 0.9625], ["O", 0.5116, 0.5383, 0.9645], ["O", 0.1647, 0.8388, 0.623], ["Si", 0.9646, 0.6493, 0.7397], ["O", 0.3325, 0.9097, 0.7683], ["O", 0.481, 0.5058, 0.6248], ["O", 0.6488, 0.3532, 0.6237], ["Si", 0.4216, 0.5942, 0.6441], ["O", 0.2684, 0.03, 0.6701], ["O", 0.991, 0.424, 0.8139], ["O", 0.3438, 0.3285, 0.7562], ["O", 0.6463, 0.3478, 0.8848], ["Si", 0.6888, 0.2358, 0.6801], ["O", 0.0342, 0.6672, 0.9146], ["Ba", 0.2176, 0.492, 0.7721], ["Si", 0.6003, 0.2618, 0.8549], ["O", 0.1863, 0.3416, 0.9651], ["O", 0.9631, 0.2582, 0.8628], ["O", 0.0173, 0.2887, 0.6643], ["O", 0.408, 0.0217, 0.7181], ["O", 0.5592, 0.0522, 0.8075], ["O", 0.5595, 0.9126, 0.7483], ["O", 0.0083, 0.029, 0.6228], ["Si", 0.0602, 0.6929, 0.8799], ["O", 0.3731, 0.6805, 0.6224], ["O", 0.3041, 0.2083, 0.7079], ["O", 0.6646, 0.64, 0.8314], ["O", 0.2878, 0.8204, 0.6677], ["O", 0.3457, 0.1575, 0.9657], ["O", 0.0143, 0.5287, 0.8662], ["Si", 0.8354, 0.1107, 0.8796], ["O", 0.0799, 0.7394, 0.715], ["O", 0.0203, 0.5907, 0.768], ["O", 0.3101, 0.4392, 0.9113], ["O", 0.4562, 0.9789, 0.625], ["Si", 0.4894, 0.1545, 0.9554], ["O", 0.8368, 0.6281, 0.6267], ["Si", 0.6739, 0.2538, 0.9087], ["O", 0.0058, 0.4906, 0.9656], ["Si", 0.6497, 0.5016, 0.8166], ["O", 0.6446, 0.7216, 0.7607], ["O", 0.7426, 0.2372, 0.7138], ["O", 0.4736, 0.8582, 0.8465], ["Si", 0.4047, 0.8961, 0.7383], ["O", 0.8089, 0.3292, 0.7691], ["Si", 0.4692, 0.3058, 0.7701], ["Si", 0.7382, 0.0151, 0.6459], ["O", 0.4945, 0.0141, 0.9673], ["O", 0.5472, 0.7205, 0.9176], ["O", 0.2736, 0.4939, 0.6607], ["Si", 0.9254, 0.3476, 0.9457], ["O", 0.8852, 0.0293, 0.9022], ["O", 0.995, 0.8738, 0.9217], ["O", 0.5523, 0.3517, 0.8346], ["O", 0.88, 0.9665, 0.748], ["Ba", 0.4631, 0.5983, 0.875], ["Si", 0.0096, 0.7545, 0.9412], ["Si", 0.1987, 0.7205, 0.6941], ["O", 0.0454, 0.4943, 0.6262], ["Ba", 0.9493, 0.1577, 0.7146], ["O", 0.4707, 0.0945, 0.8603], ["Si", 0.744, 0.4822, 0.6465], ["Si", 0.6189, 0.9606, 0.8271], ["O", 0.3976, 0.1613, 0.7896], ["O", 0.2853, 0.9263, 0.823], ["O", 0.971, 0.014, 0.9631], ["O", 0.8983, 0.739, 0.7545], ["O", 0.3257, 0.1196, 0.6228], ["O", 0.6654, 0.8783, 0.6245]]}, "definitions": "The barrier for holes is the channel's valence edge less the insulator's, and that for electrons is the insulator's conduction edge less the channel's. By our own rule, the glass's valence edge passes over one filled level for every 20 anions, which in oxides usually puts it 0.2 to 0.7 eV under the highest, and with nitrogen can put it further. Its conduction edge passes over up to as many empty levels that are spread over fewer than ten atoms.", "run_times": ["r²SCAN and HSE06 on the channel's crystal (8 atoms): 8 s on 16 vCPUs (Intel Xeon).", "melt, quench and vibrations of the glass with PET-MAD, 6 runs (113 atoms): 2,093 to 2,197 s each on 4 vCPUs (AMD EPYC).", "r²SCAN relaxation of the glass in the DFT code, 6 runs (113 atoms): 228 to 357 s each on 16 vCPUs (AMD EPYC, Intel Xeon).", "levels of the glass in the DFT code, once with HSE06 and twice with dielectric-dependent PBE0, 6 runs (113 atoms): 229 to 503 s each on 16 vCPUs (AMD EPYC, Intel Xeon).", "melt and quench of the insulator on the channel with PET-MAD, 10 runs (287 atoms): 700 to 5,873 s each on 16 vCPUs (AMD EPYC, Intel Xeon).", "r²SCAN relaxation of the stack in the DFT code, 10 runs (383 atoms): 205 to 491 s each on 16 vCPUs (Intel Xeon)."]}